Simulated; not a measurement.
{"formula": "La3Sn7", "space_group": "Cmmm", "property": "phonon-limited electrical resistivity", "method": {"name": "Harmonic phonons and their coupling to the electrons by linear response in PBEsol, with spin–orbit coupling, and then the Boltzmann equation, whose result our own script scales to the converged plasma energy", "program": "dft", "known_error": "In our tests on 16 heavy metals it gave 0.6 to 1.3 times the measured resistivities, and typically 0.85 times."}, "notes": ["The mesh of phonons stands for a supercell 14 Å wide. The electrons' smearing of 0.4 eV, with which the phonons were calculated, can hide a weak charge-density wave. For the sums over the Fermi surface, the phonons and their coupling were interpolated onto a much denser mesh.", "The resistivity that is given without an axis is the inverse of the conductivity's mean over directions, the mean free path is a mean too, and the plasma energy a root mean square.", "In our tests on 19 superconductors, which were without spin–orbit coupling, λ in PBEsol missed the value inferred from experiment by a factor of 1.4 on average.", "It's in PBEsol since we don't run r²SCAN's linear response with spin–orbit coupling."], "caution": "Some of these results are doubtful; see the notes after them.", "structure": {"cell": {"a": 4.582, "b": 26.847, "c": 4.692}, "sites": [["La", "2a", 0, 0, 0], ["La", "4i", 0, 0.183, 0], ["Sn", "2c", 0.5, 0, 0.5], ["Sn", "4i", 0, 0.4072, 0], ["Sn", "4j", 0, 0.0939, 0.5], ["Sn", "4j", 0, 0.2858, 0.5]], "relaxed_in": "r²SCAN", "starting_structure": "a measured one from the Crystallography Open Database"}, "values": {"resistivity_300K_microohm_cm": 55, "resistivity_by_axis_300K_microohm_cm": {"a": 40, "b": 79, "c": 60}, "resistivity_rise_300K_percent_per_K": 0.34, "resistivity_77K_microohm_cm": 12, "resistivity_of_8nm_wire_along_best_of_three_axes_300K_microohm_cm": 60, "current_weighted_mean_free_path_300K_nm": 4.1, "drude_lifetime_300K_fs": 6.9, "electronic_thermal_conductivity_by_wiedemann_franz_300K_W_per_m_K": 13, "plasma_energy_eV": 3.6, "plasma_energy_by_axis_eV": {"a": 4.2, "b": 3.0, "c": 3.4}, "root_mean_square_fermi_speed_1e6_m_per_s": 0.46, "states_of_both_spins_at_fermi_level_per_eV_per_atom": 0.63, "electron_phonon_coupling_lambda": 0.63, "transport_electron_phonon_coupling": 0.65, "phonon_energy_below_which_half_of_the_transport_coupling_lies_meV": 9.3, "phonon_energy_below_which_half_of_the_resistivity_at_77K_lies_meV": 8.8}, "ground_state": {"method": "r²SCAN", "program": "dft", "energy_above_hull_meV_per_atom": 1, "magnetic_order": "none"}, "notes_on_the_results": {"notes": ["A separate calculation in r²SCAN, without spin–orbit coupling, gave 83 μΩ cm at 300 K, so either value may be well off.", "The values aren't for the structure given, but for the one to which it relaxes again in PBEsol without spin–orbit coupling, where its volume is 5.3% smaller, its cell's proportions change by 5% and its atoms move by up to 0.13 Å.", "The density of states is averaged over much less than 0.1 eV, and a mean over that range differs from it.", "In μΩ cm, the resistivity is 1207 times the transport coupling, λ_tr, over the square of the plasma energy in eV, times 0.99 for how fully 300 K excites the phonons, and times 0.92 for the rest: the current favours the states that scatter least, and the bands change within kT of the Fermi level. The rise with temperature and the value at 77 K are by Ziman's formula, which at 77 K lay 10 to 80% above the full Boltzmann equation in our tests.", "The wire is a square one along a, the best of three directions at right angles, whose walls scatter every electron diffusely. Wires in other directions may differ: in our two tests on cubic metals, they gave up to 7% more in NiAl, and about twice as much in ReO₃.", "The mean free path isn't scaled to the converged plasma energy, and its convergence with the mesh for the Fermi surface wasn't checked. With an eighth of the points on the mesh for the Fermi surface, the resistivity comes out within 1%, and the wire's differs by under 1%. The density of states on the mesh for the Fermi surface is 4% above the converged one, so λ is probably about as much too high. The figure that is given for the states at the Fermi level is the converged one, and not the mesh's. The phonons' own mesh wasn't refined. The phonons were calculated directly at none of the wavevectors that would double the primitive cell, so an instability there could be missed."]}, "run_times": {"this_property": ["PBEsol single point, 2 runs (10 atoms): 10 s (30 k-points) and 21 s (432 k-points) on 4 vCPUs (AMD EPYC).", "PBEsol relaxation (10 atoms, 160 k-points, 6 steps): 12 s on 16 vCPUs (AMD EPYC).", "PBEsol+SOC DFPT electron–phonon coupling with its ground state, Boltzmann resistivity and Eliashberg equations (10 atoms, 72 k-points, 9-point q-mesh, 1,944-point fine k- and q-mesh): 87 min on 60 vCPUs (Intel Xeon).", "Together these used 87 vCPU-hours."]}}